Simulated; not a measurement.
{"formula": "MgFe5", "space_group": "F-43m", "property": "magnetocrystalline anisotropy and orbital moments", "method": {"name": "r²SCAN with spin–orbit coupling, by second variation with a local stand-in for r²SCAN's exchange–correlation kernel in the spins' response", "program": "dft", "known_error": "We haven't tested its orbital moments against measurements."}, "notes": ["Orbital moments are means over a site's atoms, within atomic spheres, in second variation, and positive where parallel to the atom's spin.", "The finest k-mesh has 512 points, with 56 empty bands and a smearing of 0.1 eV.", "An element's sites are numbered as they come in the structure.", "The remaining notes are on the crystal's structure and ground state.", "r²SCAN puts the magnetic metals Cr, Fe and Co too low in energy beside many of their compounds, so one that has been made can seem unstable, most of all where that element is among its competing phases.", "r²SCAN can give a metal moments that are too large, or that the real one lacks, and can choose the wrong order."], "values": {"anisotropy_constant_MJ_per_m3": null, "spin_magnetisation_T": 1.86, "orbital_moments_μB": {"spins along a": {"Fe1": 0.055, "Fe2": 0.039}}}, "structure": {"cell": {"a": 6.825}, "sites": [["Mg", "4a", 0, 0, 0], ["Fe", "4c", 0.25, 0.25, 0.25], ["Fe", "16e", 0.624, 0.624, 0.624]], "relaxed_in": "r²SCAN", "starting_structure": "a calculated one from the Alexandria database"}, "ground_state": {"method": "r²SCAN", "program": "dft", "energy_above_hull_meV_per_atom": 194, "magnetic_order": "ferromagnetic"}, "notes_on_the_results": {"notes": ["Spin–orbit coupling is added to the collinear state by second variation. In r²SCAN the spin moments within atomic spheres are Mg −0.19, Fe1 3.07, Fe2 2.63 μB.", "The crystal and its order are cubic, so to second order in the coupling no direction is favoured. The fourth-order constant that is left isn't calculated. In a metal it is usually some hundredths of a MJ/m³, but can be much more where an atom has a large orbital moment."]}, "run_times": {"this_property": ["r²SCAN single point with force-theorem magnetic anisotropy (6 atoms, 8×8×8 k-mesh, spin-polarised): 52 s on 4 vCPUs (Intel Xeon)."]}}